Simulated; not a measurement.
{"series": "Guests as interstitials at the coincidence interface of C54 TiSi2(001) with two sheets of graphene", "what_changes": "the guest", "about": "These values are gathered from the members' own records, and the series may have further members that aren't given here. A pair of members is compared in the methods that have both. The methods disagree on it if two put it in opposite orders, each by more than any stated margin, and it's otherwise too close to tell if one is within that margin. Signs are counted likewise. A percentage is null where the mean size is within the margin. Agreement between methods doesn't show that they're right.", "quantities": [{"quantity": "segregation energy, in eV: the guest's lowest form at the interface less its lowest in the bulk, so negative where it's bound", "methods_and_checks": ["r²SCAN+rVV10 relaxations, from a learned potential's search, with the other methods as single points on those structures, scaled to their own lattices. They're at 0 K, with one guest in a small periodic cell. A guest is kept to its named sort of site, in the bulk too, though it may prefer another. In our tests on 6 cases at interfaces, twice the area moved the lowest segregation energy by 0.04 eV on average (8% of the mean size, and at most 0.11 eV), and the change in the work of separation by 0.07 eV on average (8% of the mean size, and at most 0.18 eV). Harder searches on other potentials found a form over 0.05 eV lower, in the bulk or at the interface, in none of 20 random cases, and on the faces in 4 of 20. None of those tests had a compound wire or SiO2. An added guest in a conducting compound has many forms. Too few measurements could be compared to pass or fail our segregation energies at interfaces. Against the only one, a loosely measured enthalpy at Al's interface with Al₂O₃, r²SCAN bound the guest too weakly, by 57% of the measured size."], "members": [{"member": "H as an interstitial", "r²SCAN+rVV10": -0.75, "rev-vdW-DF2": -0.67, "RPBE+D4": -0.59}, {"member": "B as an interstitial", "r²SCAN+rVV10": -0.22, "rev-vdW-DF2": -0.27, "RPBE+D4": -0.07}, {"member": "C as an interstitial", "r²SCAN+rVV10": -1.57, "rev-vdW-DF2": -1.42, "RPBE+D4": -1.44}, {"member": "N as an interstitial", "r²SCAN+rVV10": -1.93, "rev-vdW-DF2": -1.71, "RPBE+D4": -1.93}, {"member": "O as an interstitial", "r²SCAN+rVV10": -2.79, "rev-vdW-DF2": -2.56, "RPBE+D4": -2.85}, {"member": "F as an interstitial", "r²SCAN+rVV10": -3.63, "rev-vdW-DF2": -3.37, "RPBE+D4": -4.02}], "agreement": {"margin": 0.05, "all methods": {"on_each_member's_sign": {"agree": 6, "disagree": 0}, "on_each_pair's_order": {"agree": 15, "disagree": 0}}, "rev-vdW-DF2 against r²SCAN+rVV10": {"on_each_member's_sign": {"agree": 6, "disagree": 0}, "on_each_pair's_order": {"agree": 15, "disagree": 0}, "mean_difference": 0.148, "mean_absolute_difference_as_percent_of_the_mean_size": 9.1, "mean_absolute_difference_in_changes_between_members_as_percent_of_their_mean_size": 8.8}, "RPBE+D4 against r²SCAN+rVV10": {"on_each_member's_sign": {"agree": 6, "disagree": 0}, "on_each_pair's_order": {"agree": 15, "disagree": 0}, "mean_difference": -0.00167, "mean_absolute_difference_as_percent_of_the_mean_size": 8.2, "mean_absolute_difference_in_changes_between_members_as_percent_of_their_mean_size": 14.9}}}, {"quantity": "change in the ideal work of separation, in eV for each guest, when the interface is parted into two free faces, with the guest on the face of the wire", "methods_and_checks": ["r²SCAN+rVV10 relaxations, from a learned potential's search, with the other methods as single points on those structures, scaled to their own lattices. They're at 0 K, with one guest in a small periodic cell. A guest is kept to its named sort of site, in the bulk too, though it may prefer another. In our tests on 6 cases at interfaces, twice the area moved the lowest segregation energy by 0.04 eV on average (8% of the mean size, and at most 0.11 eV), and the change in the work of separation by 0.07 eV on average (8% of the mean size, and at most 0.18 eV). Harder searches on other potentials found a form over 0.05 eV lower, in the bulk or at the interface, in none of 20 random cases, and on the faces in 4 of 20. None of those tests had a compound wire or SiO2. An added guest in a conducting compound has many forms. This sort missed its lab check, of the sign of a guest's effect on adhesion. With the guest in the lowest form that counted on either face, r²SCAN (in some cases r²SCAN+rVV10) had the right sign in 12 of 13 cases where it lowers a measured adhesion, and in 6 of 11 where it raises one (3 of 11 before we found values on oxides' faces unsound, and stopped counting them). With the guest kept on the wire's face those were 9 of 13 and 9 of 11. Most of the measurements are loose, and a bare face can be far more reactive than a real one."], "members": [{"member": "H as an interstitial", "note": "So its faces are metastable, and the value of a guest that disturbs them is unsure by up to about 0.4 eV.", "r²SCAN+rVV10": -0.15, "rev-vdW-DF2": -0.19, "RPBE+D4": -0.32}, {"member": "C as an interstitial", "note": "A form that counts on the faces moves three or more of the host's atoms by over 0.6 Å in this narrow cell, so its energy may depend on the coverage. In r²SCAN+rVV10, on the faces, the final single point has forces of up to 0.43 eV/Å, so the form may lie somewhat lower. So its faces are metastable, and the value of a guest that disturbs them is unsure by up to about 0.4 eV.", "r²SCAN+rVV10": -0.81, "rev-vdW-DF2": -0.79, "RPBE+D4": -0.72}, {"member": "N as an interstitial", "note": "A form that counts on the faces moves three or more of the host's atoms by over 0.6 Å in this narrow cell, so its energy may depend on the coverage. In r²SCAN+rVV10, on the faces, the final single point has forces of up to 0.46 eV/Å, so the form may lie somewhat lower. So its faces are metastable, and the value of a guest that disturbs them is unsure by up to about 0.4 eV.", "r²SCAN+rVV10": -0.71, "rev-vdW-DF2": -0.7, "RPBE+D4": -0.73}, {"member": "O as an interstitial", "note": "In a form that counts on the faces, the pushed Si atom lies 4.2 Å from the guest. So they're nearly two separate defects, which may gain more by parting further than was allowed. The host's moves on the faces count from a stored cell, which moves by up to 1.5 Å with no guest. So its faces are metastable, and the value of a guest that disturbs them is unsure by up to about 0.4 eV.", "r²SCAN+rVV10": -0.64, "rev-vdW-DF2": -0.68, "RPBE+D4": -0.81}, {"member": "F as an interstitial", "note": "Relaxed again without the guest, the host of the form on the TiSi2 ends in another form, 0.44 eV below the clean parted cell in r²SCAN+rVV10. The guest's energies there count from that host. If it takes that form only once the guest has gone, they're too high by as much. The host's moves on the faces count from a stored cell, which moves by up to 1.4 Å with no guest. So its faces are metastable, and the value of a guest that disturbs them is unsure by up to about 0.4 eV.", "r²SCAN+rVV10": -0.96, "rev-vdW-DF2": -1.03, "RPBE+D4": -1.05}], "agreement": {"margin": 0.05, "all methods": {"on_each_member's_sign": {"agree": 5, "disagree": 0}, "on_each_pair's_order": {"agree": 7, "disagree": 2, "too_close_to_tell": 1}}, "rev-vdW-DF2 against r²SCAN+rVV10": {"on_each_member's_sign": {"agree": 5, "disagree": 0}, "on_each_pair's_order": {"agree": 9, "disagree": 0, "too_close_to_tell": 1}, "mean_difference": -0.024, "mean_absolute_difference_as_percent_of_the_mean_size": 5.5, "mean_absolute_difference_in_changes_between_members_as_percent_of_their_mean_size": 12.8}, "RPBE+D4 against r²SCAN+rVV10": {"on_each_member's_sign": {"agree": 5, "disagree": 0}, "on_each_pair's_order": {"agree": 7, "disagree": 2, "too_close_to_tell": 1}, "mean_difference": -0.072, "mean_absolute_difference_as_percent_of_the_mean_size": 16.5, "mean_absolute_difference_in_changes_between_members_as_percent_of_their_mean_size": 37.4}}}, {"quantity": "change in the ideal work of separation, in eV for each guest, when the interface is parted into two free faces, with the guest on the face of the other material", "methods_and_checks": ["r²SCAN+rVV10 relaxations, from a learned potential's search, with the other methods as single points on those structures, scaled to their own lattices. They're at 0 K, with one guest in a small periodic cell. A guest is kept to its named sort of site, in the bulk too, though it may prefer another. In our tests on 6 cases at interfaces, twice the area moved the lowest segregation energy by 0.04 eV on average (8% of the mean size, and at most 0.11 eV), and the change in the work of separation by 0.07 eV on average (8% of the mean size, and at most 0.18 eV). Harder searches on other potentials found a form over 0.05 eV lower, in the bulk or at the interface, in none of 20 random cases, and on the faces in 4 of 20. None of those tests had a compound wire or SiO2. An added guest in a conducting compound has many forms. This sort missed its lab check, of the sign of a guest's effect on adhesion. With the guest in the lowest form that counted on either face, r²SCAN (in some cases r²SCAN+rVV10) had the right sign in 12 of 13 cases where it lowers a measured adhesion, and in 6 of 11 where it raises one (3 of 11 before we found values on oxides' faces unsound, and stopped counting them). With the guest kept on the wire's face those were 9 of 13 and 9 of 11. Most of the measurements are loose, and a bare face can be far more reactive than a real one."], "members": [{"member": "H as an interstitial", "note": "So its faces are metastable, and the value of a guest that disturbs them is unsure by up to about 0.4 eV.", "r²SCAN+rVV10": 1.69, "rev-vdW-DF2": 1.65, "RPBE+D4": 1.51}, {"member": "C as an interstitial", "note": "A form that counts on the faces moves three or more of the host's atoms by over 0.6 Å in this narrow cell, so its energy may depend on the coverage. In r²SCAN+rVV10, on the faces, the final single point has forces of up to 0.43 eV/Å, so the form may lie somewhat lower. So its faces are metastable, and the value of a guest that disturbs them is unsure by up to about 0.4 eV.", "r²SCAN+rVV10": 6.06, "rev-vdW-DF2": 5.79, "RPBE+D4": 5.69}, {"member": "N as an interstitial", "note": "A form that counts on the faces moves three or more of the host's atoms by over 0.6 Å in this narrow cell, so its energy may depend on the coverage. In r²SCAN+rVV10, on the faces, the final single point has forces of up to 0.46 eV/Å, so the form may lie somewhat lower. So its faces are metastable, and the value of a guest that disturbs them is unsure by up to about 0.4 eV.", "r²SCAN+rVV10": 5.81, "rev-vdW-DF2": 5.57, "RPBE+D4": 5.41}, {"member": "O as an interstitial", "note": "In a form that counts on the faces, the pushed Si atom lies 4.2 Å from the guest. So they're nearly two separate defects, which may gain more by parting further than was allowed. The host's moves on the faces count from a stored cell, which moves by up to 1.5 Å with no guest. So its faces are metastable, and the value of a guest that disturbs them is unsure by up to about 0.4 eV.", "r²SCAN+rVV10": 5.0, "rev-vdW-DF2": 4.72, "RPBE+D4": 4.61}, {"member": "F as an interstitial", "note": "Relaxed again without the guest, the host of the form on the TiSi2 ends in another form, 0.44 eV below the clean parted cell in r²SCAN+rVV10. The guest's energies there count from that host. If it takes that form only once the guest has gone, they're too high by as much. The host's moves on the faces count from a stored cell, which moves by up to 1.4 Å with no guest. So its faces are metastable, and the value of a guest that disturbs them is unsure by up to about 0.4 eV.", "r²SCAN+rVV10": 2.98, "rev-vdW-DF2": 2.7, "RPBE+D4": 2.54}], "agreement": {"margin": 0.05, "all methods": {"on_each_member's_sign": {"agree": 5, "disagree": 0}, "on_each_pair's_order": {"agree": 10, "disagree": 0}}, "rev-vdW-DF2 against r²SCAN+rVV10": {"on_each_member's_sign": {"agree": 5, "disagree": 0}, "on_each_pair's_order": {"agree": 10, "disagree": 0}, "mean_difference": -0.222, "mean_absolute_difference_as_percent_of_the_mean_size": 5.2, "mean_absolute_difference_in_changes_between_members_as_percent_of_their_mean_size": 4.5}, "RPBE+D4 against r²SCAN+rVV10": {"on_each_member's_sign": {"agree": 5, "disagree": 0}, "on_each_pair's_order": {"agree": 10, "disagree": 0}, "mean_difference": -0.356, "mean_absolute_difference_as_percent_of_the_mean_size": 8.3, "mean_absolute_difference_in_changes_between_members_as_percent_of_their_mean_size": 4.8}}}]}